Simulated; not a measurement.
{"formula": "YMgSi", "space_group": "Pnma", "property": "electric field gradients and quadrupole couplings", "method": {"name": "r²SCAN", "program": "dft", "known_error": "In our tests on 74 crystals, none a known magnet or with a U, 83 quadrupole couplings lay typically 10% from the measured ones, but small ones can be far off, and in four salts with nearly degenerate d orbitals Fe's Mössbauer splittings were mostly 1.6 to 3 times too large."}, "notes": ["The gradients are for atoms at rest. Vzz is the tensor's principal value of largest size. A coupling is the size of eQVzz/h, for the isotope's tabulated quadrupole moment Q (Stone, IAEA, INDC(NDS)-0833, 2021).", "The gradients are those of the magnetic state, whose order, uneven filling of the orbitals or slight distortion can give a site a gradient or an asymmetry that the structure's symmetry forbids. Where it makes a site's atoms differ, the largest is given. An NQR line leaves out the hyperfine field of that order, which would split it."], "caution": "Some of these results are doubtful; see the notes after them.", "structure": {"cell": {"a": 7.175, "b": 4.211, "c": 8.566}, "sites": [["Y", "4c", 0.029, 0.25, 0.1731], ["Mg", "4c", 0.1429, 0.25, 0.5598], ["Si", "4c", 0.2634, 0.25, 0.8751]], "relaxed_in": "r²SCAN", "starting_structure": "a calculated one from the Alexandria database"}, "values": {"sites": {"Y": {"Vzz_1e21_V_per_m2": -2.06, "asymmetry": 0.91}, "Mg": {"Vzz_1e21_V_per_m2": 0.44, "asymmetry": 0.93, "Vzz_axis": "at 78° to its shortest bond (to Si)", "isotope": "25Mg", "quadrupole_coupling_size_MHz": 2.12, "highest_NQR_line_MHz": 0.566}, "Si": {"Vzz_1e21_V_per_m2": 3.01, "asymmetry": 0.05}}}, "ground_state": {"method": "r²SCAN", "program": "dft", "energy_above_hull_meV_per_atom": 64, "magnetic_order": "ferromagnetic"}, "notes_on_the_results": {"notes": ["At Y and Si, a coarser mesh of k-points may change the gradient by up to a quarter, or by 0.04 × 10²¹ V/m² where it is small.", "Where the asymmetry is near 1, Vzz's sign and axis say little.", "The remaining notes are on the crystal's structure and ground state.", "DFT often gives a metal weak moments that the real one lacks, so this one's may not be real."]}, "run_times": {"this_property": ["r²SCAN single point with electric field gradients, 2 runs (12 atoms, spin-polarised): 35 s (320 k-points) and 58 s (756 k-points) on 16 vCPUs (AMD EPYC)."]}}